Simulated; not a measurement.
{"material": "amorphous Ta₀.₆Si₀.₄O₂.₃ on GaN", "family": "amorphous insulators on GaN and silicon carbide", "design": {"channel": "GaN", "host": "Ta", "guest": "Si", "share": 0.4, "nitrogen": 0}, "what": "one cell of amorphous Ta₀.₆Si₀.₄O₂.₃", "formula": "Ta18O69Si12", "method": "Quenched from the melt with the learned potential PET-MAD, which also gave the vibrations, and relaxed with its cell in r²SCAN (our DFT code). The gap with vibrations is from one snapshot, so its difference from the gap at rest is noisy. A gap is at Γ. It passes over one filled level for every 20 anions, and up to as many empty ones that are spread over fewer than ten atoms. The optical permittivity is from r²SCAN in VASP.", "check_against_measurements": {"summary": "Barriers for holes were compared with 18 photoemission values from three groups, mostly of simple oxides on GaN. A change of insulator within one group's values was 0.63 eV off, against 1.03 eV for predicting no change, but among the metal oxides alone it was hardly better than predicting no change. Barriers for electrons failed the same check (1.6 eV off, no better than no change), and oxynitrides, the interface's own dipole and the other properties are unchecked.", "properties": {"barrier for holes": {"bar": "missed, with an error in a change of 0.63 eV, where 0.5 was allowed and predicting no change gives 1.03", "least_change_taken_as_resolved": "0.65 eV"}}, "failed": {"barrier for electrons": "an error in a change of 1.63 eV, against a bar of 0.50 and 1.60 for predicting no change"}}, "known_limit": "Against 12 measured cases on GaN and SiC, ten of this method's conduction edges were within about 0.8 eV, as often high as low. MgO's was about 3 eV too low, and that of an oxide of Al and Ti 1.5 eV too high. So a change in the barrier for electrons between insulators was no better than predicting none.", "caveats": ["By our own rule, a cell is partly crystallised if its cations' strongest Bragg peak is over half a perfect crystal's. Glassy ones have 0.15 to 0.4 of it, and some lie between.", "The hybrid's gaps of these glasses can miss those of real films by about 2 eV either way. Silica's is 9.9 eV against a measured 8.9 (Afanas'ev and Stesmans, 2000), and MgO's barriers on GaN are 2.3 eV for holes and 0.1 for electrons, against a measured 1.2 and 2.8 (Supardan and colleagues, 2019)."], "quench_ps": 13.8, "partly_crystallised": false, "density_g_cm3": 4.964, "optical_permittivity_zz": 3.096, "gap_ev": {"r2scan": 4.157, "hse06": 5.195, "dielectric_dependent_pbe0": 6.664, "dielectric_dependent_pbe0_with_vibrations": 6.324}, "cations": {"Si": {"anions_around": 4.0, "median_bond_angstrom": 1.62}, "Ta": {"anions_around": 5.389, "median_bond_angstrom": 1.93}}, "largest_force_left_ev_angstrom": 0.037, "structure_from_learned_potential": {"lattice_angstrom": [[11.606, 0.0, 0.0], [0.0, 11.606, 0.0], [0.0, 0.0, 11.606]], "sites_fractional": [["O", 0.3701, 0.8001, 0.5062], ["O", 0.2741, 0.6852, 0.6941], ["O", 0.4358, 0.7538, 0.9877], ["Si", 0.0363, 0.396, 0.9499], ["Si", 0.6678, 0.4224, 0.3262], ["O", 0.9354, 0.739, 0.4132], ["Ta", 0.5559, 0.0367, 0.6506], ["Si", 0.8964, 0.0065, 0.1938], ["O", 0.6053, 0.5078, 0.4144], ["O", 0.4555, 0.0695, 0.7677], ["Ta", 0.3406, 0.5757, 0.2422], ["O", 0.3886, 0.5768, 0.405], ["O", 0.1568, 0.3827, 0.8821], ["Si", 0.5137, 0.2658, 0.1698], ["O", 0.9547, 0.3387, 0.2343], ["O", 0.9637, 0.5105, 0.386], ["O", 0.7666, 0.0388, 0.2397], ["O", 0.7828, 0.6109, 0.5506], ["O", 0.1136, 0.3092, 0.6746], ["O", 0.1894, 0.8092, 0.0672], ["Ta", 0.2902, 0.0002, 0.7913], ["Ta", 0.1188, 0.7394, 0.7534], ["O", 0.0379, 0.5058, 0.0358], ["O", 0.7947, 0.2039, 0.8479], ["O", 0.7067, 0.0873, 0.6751], ["O", 0.4953, 0.1199, 0.5248], ["O", 0.2661, 0.2253, 0.3956], ["O", 0.5818, 0.323, 0.2787], ["Ta", 0.6238, 0.5066, 0.0759], ["O", 0.5292, 0.3566, 0.06], ["Ta", 0.7711, 0.3667, 0.8211], ["O", 0.4309, 0.9368, 0.184], ["Si", 0.5182, 0.6145, 0.4372], ["O", 0.9726, 0.1195, 0.1787], ["Si", 0.9394, 0.7759, 0.2806], ["Ta", 0.4244, 0.8603, 0.3556], ["Ta", 0.3313, 0.1266, 0.5106], ["O", 0.0134, 0.2802, 0.0257], ["O", 0.601, 0.3326, 0.807], ["Ta", 0.9444, 0.6106, 0.5169], ["O", 0.9294, 0.4021, 0.8577], ["O", 0.2325, 0.5943, 0.1229], ["Ta", 0.6116, 0.9984, 0.2036], ["Ta", 0.2483, 0.2954, 0.7723], ["Si", 0.2685, 0.2875, 0.2703], ["Ta", 0.9658, 0.3157, 0.6171], ["O", 0.535, 0.6366, 0.5812], ["O", 0.7574, 0.8226, 0.8961], ["O", 0.545, 0.7349, 0.3756], ["O", 0.6455, 0.6651, 0.0138], ["O", 0.4962, 0.5387, 0.9409], ["O", 0.6474, 0.8842, 0.102], ["O", 0.2761, 0.0216, 0.6209], ["O", 0.9619, 0.9155, 0.2766], ["O", 0.9711, 0.4797, 0.6124], ["O", 0.9617, 0.7823, 0.7863], ["Ta", 0.34, 0.8583, 0.0681], ["Si", 0.5313, 0.6757, 0.9248], ["O", 0.7254, 0.5418, 0.7709], ["O", 0.0578, 0.6866, 0.6062], ["Ta", 0.467, 0.3793, 0.8776], ["O", 0.8041, 0.3483, 0.6658], ["O", 0.1588, 0.2449, 0.1975], ["O", 0.5496, 0.8831, 0.6207], ["O", 0.3427, 0.7528, 0.2506], ["O", 0.7259, 0.4365, 0.9783], ["O", 0.567, 0.9521, 0.351], ["O", 0.3683, 0.2609, 0.9047], ["O", 0.3202, 0.2422, 0.6289], ["O", 0.7825, 0.3692, 0.3811], ["O", 0.382, 0.2437, 0.2009], ["O", 0.341, 0.9946, 0.3985], ["O", 0.5699, 0.1431, 0.1378], ["O", 0.8162, 0.7543, 0.2157], ["O", 0.708, 0.4959, 0.212], ["O", 0.1319, 0.6644, 0.8929], ["O", 0.4799, 0.5494, 0.1734], ["Si", 0.8259, 0.1104, 0.7476], ["Ta", 0.6843, 0.6535, 0.6718], ["O", 0.9773, 0.2941, 0.4572], ["O", 0.3248, 0.9729, 0.9597], ["O", 0.5464, 0.6993, 0.7877], ["O", 0.9263, 0.161, 0.6672], ["Ta", 0.0894, 0.6609, 0.0612], ["O", 0.2761, 0.4262, 0.2767], ["Ta", 0.4129, 0.7562, 0.655], ["Si", 0.8416, 0.8485, 0.7894], ["O", 0.3864, 0.8619, 0.7677], ["Si", 0.026, 0.2455, 0.1589], ["O", 0.9305, 0.7151, 0.0183], ["O", 0.2107, 0.1398, 0.815], ["O", 0.8746, 0.9405, 0.0713], ["O", 0.3666, 0.4257, 0.7637], ["Si", 0.921, 0.3799, 0.3608], ["O", 0.764, 0.7936, 0.6846], ["O", 0.0388, 0.7032, 0.2143], ["O", 0.8655, 0.9846, 0.7883], ["Ta", 0.7973, 0.7982, 0.0547], ["O", 0.1658, 0.8917, 0.78]]}, "structure_after_r2scan": {"lattice_angstrom": [[11.523, -0.064, -0.036], [-0.064, 11.661, -0.094], [-0.036, -0.094, 11.698]], "sites_fractional": [["O", 0.3722, 0.8011, 0.5073], ["O", 0.275, 0.6888, 0.6944], ["O", 0.4351, 0.7543, 0.9842], ["Si", 0.036, 0.3934, 0.9524], ["Si", 0.6653, 0.424, 0.3247], ["O", 0.9377, 0.7367, 0.4116], ["Ta", 0.557, 0.0399, 0.6498], ["Si", 0.8963, 0.0047, 0.1968], ["O", 0.6049, 0.512, 0.4111], ["O", 0.4615, 0.0712, 0.7702], ["Ta", 0.3402, 0.576, 0.2428], ["O", 0.388, 0.5787, 0.4056], ["O", 0.1561, 0.3757, 0.8853], ["Si", 0.5124, 0.2656, 0.1673], ["O", 0.9465, 0.3349, 0.2347], ["O", 0.9647, 0.5085, 0.3845], ["O", 0.7666, 0.0387, 0.2417], ["O", 0.782, 0.6127, 0.5491], ["O", 0.1126, 0.3147, 0.6739], ["O", 0.1902, 0.8087, 0.0652], ["Ta", 0.2955, 0.0006, 0.7888], ["Ta", 0.1187, 0.7388, 0.7563], ["O", 0.0381, 0.5057, 0.0354], ["O", 0.7974, 0.2056, 0.8475], ["O", 0.7093, 0.0881, 0.6743], ["O", 0.496, 0.1231, 0.5246], ["O", 0.2748, 0.2255, 0.3925], ["O", 0.5765, 0.3243, 0.2788], ["Ta", 0.6234, 0.5069, 0.0753], ["O", 0.5306, 0.3561, 0.0599], ["Ta", 0.771, 0.3664, 0.82], ["O", 0.4298, 0.9351, 0.1833], ["Si", 0.5187, 0.6178, 0.4368], ["O", 0.9729, 0.1172, 0.1781], ["Si", 0.9395, 0.7766, 0.2811], ["Ta", 0.4238, 0.8588, 0.3568], ["Ta", 0.3329, 0.1247, 0.5083], ["O", 0.0101, 0.2804, 0.0285], ["O", 0.6007, 0.3296, 0.8054], ["Ta", 0.9436, 0.6105, 0.5147], ["O", 0.9295, 0.4026, 0.8596], ["O", 0.2301, 0.5946, 0.1258], ["Ta", 0.6101, 0.9987, 0.2037], ["Ta", 0.2466, 0.2929, 0.771], ["Si", 0.27, 0.2873, 0.2693], ["Ta", 0.9638, 0.3163, 0.6148], ["O", 0.5366, 0.6398, 0.5797], ["O", 0.7577, 0.8275, 0.899], ["O", 0.5464, 0.7372, 0.3762], ["O", 0.6453, 0.6652, 0.0129], ["O", 0.494, 0.5376, 0.9411], ["O", 0.6469, 0.8837, 0.1034], ["O", 0.285, 0.0183, 0.6211], ["O", 0.9605, 0.9163, 0.2813], ["O", 0.9664, 0.479, 0.6075], ["O", 0.9635, 0.7864, 0.7933], ["Ta", 0.3409, 0.8615, 0.0629], ["Si", 0.5299, 0.6737, 0.924], ["O", 0.7296, 0.5415, 0.7692], ["O", 0.0543, 0.6868, 0.6097], ["Ta", 0.4678, 0.3766, 0.8781], ["O", 0.802, 0.3458, 0.6655], ["O", 0.1544, 0.2478, 0.202], ["O", 0.5503, 0.8864, 0.6221], ["O", 0.3419, 0.7511, 0.2547], ["O", 0.7241, 0.4393, 0.9751], ["O", 0.5658, 0.954, 0.3499], ["O", 0.3682, 0.2592, 0.9043], ["O", 0.3154, 0.2387, 0.6277], ["O", 0.7786, 0.371, 0.3824], ["O", 0.3786, 0.2431, 0.1929], ["O", 0.3379, 0.9919, 0.3991], ["O", 0.5704, 0.1432, 0.139], ["O", 0.8155, 0.7535, 0.215], ["O", 0.7078, 0.4927, 0.2104], ["O", 0.1319, 0.6628, 0.8929], ["O", 0.4796, 0.5517, 0.1721], ["Si", 0.8288, 0.1118, 0.7478], ["Ta", 0.6865, 0.6526, 0.6735], ["O", 0.9741, 0.293, 0.4555], ["O", 0.3266, 0.9752, 0.9581], ["O", 0.5471, 0.6962, 0.7882], ["O", 0.9287, 0.1622, 0.6671], ["Ta", 0.0883, 0.6614, 0.0605], ["O", 0.2799, 0.4253, 0.2764], ["Ta", 0.4153, 0.7582, 0.6549], ["Si", 0.8429, 0.8518, 0.7939], ["O", 0.3918, 0.8633, 0.7698], ["Si", 0.022, 0.2449, 0.16], ["O", 0.9281, 0.7116, 0.018], ["O", 0.2101, 0.1375, 0.8096], ["O", 0.8761, 0.9355, 0.0759], ["O", 0.3668, 0.4214, 0.7644], ["Si", 0.918, 0.3786, 0.3611], ["O", 0.7654, 0.7932, 0.6893], ["O", 0.0394, 0.707, 0.2126], ["O", 0.8669, 0.9875, 0.7901], ["Ta", 0.7947, 0.795, 0.0555], ["O", 0.1704, 0.8902, 0.7803]]}, "run_times": ["r²SCAN and HSE06 on the channel's crystal in our DFT code (4 atoms): 11 s on 16 vCPUs (Intel Xeon).", "melt, quench and vibrations of the glass with PET-MAD, 6 runs (99 atoms): 1,942 to 2,043 s each on 4 vCPUs (AMD EPYC).", "r²SCAN relaxation of the glass in our DFT code, 6 runs (99 atoms): 217 to 488 s each on 16 vCPUs (AMD EPYC, Intel Xeon).", "levels of the glass in our DFT code, once with HSE06 and twice with dielectric-dependent PBE0, 6 runs (99 atoms): 219 to 528 s each on 16 vCPUs (AMD EPYC, Intel Xeon).", "melt and quench of the insulator on the channel with PET-MAD, 10 runs (286 atoms): 1,138 to 2,515 s each on 16 vCPUs (AMD EPYC).", "r²SCAN relaxation of the stack in our DFT code, 10 runs (376 atoms): 406 to 1,459 s each on 16 vCPUs (AMD EPYC, Intel Xeon)."]}